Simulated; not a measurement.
{"formula": "La6MnGe2S14", "space_group": "P3", "property": "vacancy", "of": {"defect": "S vacancy", "site": ["S", "1b", "1/3", "2/3", 0.2103], "charge": 0}, "method": {"name": "r²SCAN supercell, relaxed in a fixed cell", "program": "dft", "known_error": "In 25 pure metals the vacancy's energy was 0.3 eV from the measured one on average and up to 1.1 eV off, and five vacancies other than O's in compounds with a gap were 0.2 to 1.1 eV too low; no alloy or metallic compound was checked, and of magnetic compounds only two oxides, whose O vacancies were 0.3 and 0.9 eV too high."}, "notes": ["It is in an antiferromagnetic supercell of 92 atoms that repeats every 11.9 Å.", "In the compound the chemical potential of S is at most its element's, and wherever it is lower, the vacancy costs less by as much.", "Only the neutral defect was calculated, though in a crystal with a gap a charged one may cost less.", "An element's sites are numbered in the order in which the structure lists them.", "The remaining notes are on the crystal's structure and ground state.", "r²SCAN can choose the wrong magnetic order, or give one to a crystal that really has none."], "caution": "The crystal's structure or ground state is in some doubt; see the notes after the results.", "structure": {"cell": {"a": 10.392, "c": 5.843}, "sites": [["La", "3d", 0.1245, 0.3567, 0], ["La", "3d", 0.3563, 0.2307, 0.5061], ["Mn", "1a", 0, 0, 0.2395], ["Ge", "1b", "1/3", "2/3", 0.5827], ["Ge", "1c", "2/3", "1/3", 0.0909], ["S", "1b", "1/3", "2/3", 0.2103], ["S", "1c", "2/3", "1/3", 0.7178], ["S", "3d", 0.0864, 0.2436, 0.4753], ["S", "3d", 0.1089, 0.5883, 0.732], ["S", "3d", 0.2435, 0.1595, 0], ["S", "3d", 0.5216, 0.1084, 0.2381]], "relaxed_in": "r²SCAN", "starting_structure": "a guess, made by putting other elements into another crystal's structure, and relaxing or resizing it with learned potentials"}, "values": {"formation_energy_with_its_atom_put_in_its_element_eV": 1.87, "the_same_with_no_atom_moved_eV": 2.78, "element_as": "orthorhombic S₈ (space group Fddd)", "change_of_net_moment_muB": 0.0}, "ground_state": {"method": "r²SCAN", "program": "dft", "energy_above_hull_meV_per_atom": 0, "magnetic_order": "antiferromagnetic"}, "notes_on_the_results": {"notes": ["Of the sites that DFT relaxed, the cheapest is S1.", "Relaxing moves the nearest atom, Ge, by 0.46 Å inwards.", "The crystal's gap in r²SCAN is 1.79 eV, and the vacancy leaves no level deep in it, and no free electrons or holes. Its filled levels lie in the valence band or near it, so any electrons that it frees lie that low, which doesn't rule out a deep donor.", "A learned potential (PET-OMat) gave DFT its first guesses, and found no other low minimum by pushing the atoms around this vacancy. From the undistorted crystal, DFT reached the same energy. Also relaxed: S6, 0.07 eV higher (its largest move is Ge's 0.41 Å); another S6, 0.08 eV higher (its largest move is Ge's 0.41 Å); a third S6, 0.08 eV higher (its largest move is Ge's 0.40 Å); S2, 0.09 eV higher; S4, 0.11 eV higher; another S4, 0.11 eV higher; a third S4, 0.11 eV higher; S5, 2.49 eV higher. Further sites were relaxed only with that potential, which puts another S5, a third S5, S3 and 2 more higher, though it can misrank them.", "The remaining notes are on the crystal's structure and ground state.", "Without a U, the gap in r²SCAN of a compound with moments on an open d shell can be several times too narrow."]}, "run_times": {"this_property": ["The learned potential PET-OMat, relaxations of a supercell with a vacancy (91 atoms, 14 defect positions): 84 s on 16 vCPUs (AMD EPYC).", "r²SCAN relaxation in a fixed cell, 18 runs (4 k-points, spin-polarised): from 88 s (91 atoms, 6 steps) to 5.0 min (91 atoms, 5 steps) on 16 vCPUs, summing to 46 min.", "r²SCAN single point, 20 runs (spin-polarised): from 29 s (46 atoms, 8 k-points) to 5.1 min (91 atoms, 8 k-points) on 16 vCPUs (Intel Xeon), summing to 39 min.", "Together these used 23 vCPU-hours.", "Its runs, timed or not, include those on the perfect crystal, but not any shared ones behind its element's energy."]}}